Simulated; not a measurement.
{"material": "amorphous SiO₂/largely crystalline HfO₂ with an oxide layer of Nb, at 3.6×10¹⁴ cations/cm²", "family": "thinner and thicker dipole layers between amorphous silica and largely crystalline hafnia", "design": {"dopant": "Nb", "codopant": null, "share": 50, "cations": 4}, "added_cations_1e14_per_cm2": {"Nb": 3.63}, "method": "Learned potentials made this structure. NEP89 quenched the two films, and PET-MAD relaxed them, and then, with every mass set to 25 u, melted the middle of the stack at 5000 K, held it at 3200 K for 4.5 ps, cooled it to 1400 K in 9 ps and then to 100 K, and relaxed it. r²SCAN at 500 eV (PAW, Γ point, dipole correction) then relaxed it for up to 12 steps, towards 0.12 eV/Å. Atoms tagged 0 stayed where the potentials put them, and those tagged 2 moved as one body. The undoped stacks' and crystalline oxides' values were calculated beforehand in the DFT code, with the same PAW files. A threshold shift is the vacuum step of a blank, which is the same stack with a layer of HfO₂, less this stack's. The blank's layer has as many cations as this one. What HSE06 adds to the blank is taken from a blank with eight. No cell was tested for whether bonds still join the silica to the hafnia.", "check_against_measurements": "At this dose the method failed its check. With La, Al and Y, mean shifts from the blank were 0.165 V off, where predicting no shift gives 0.166, though the three came out in the measured order. From the stack with no layer, which wasn't the check's zero, they were 0.05 V off. The measured values were interpolated or scaled from other doses, and the other elements and quantities are unchecked at this one. No measured shift was compared for Nb.", "limits": "There is no silicon channel, gate metal or fixed charge, and the layer was put at the interface by hand. The potentials have no explicit long-range electrostatics. PET-MAD's energies favour large dipoles more than r²SCAN's do, so it probably exaggerates differences between layers. The slab's free faces can set its gap. The melt's height is fixed by an assumed volume for each oxide, which the added thickness mostly repeats.", "note": "This is one small glass. Its step scatters from glass to glass by 0.6 to 1.2 V, depending on the layer, so only the mean of many is a prediction. A state's shares are as the DFT code divides it among the atoms, and another division would give other shares.", "zero_of_the_shifts": "The blank only adds HfO₂ to HfO₂, which should shift nothing, yet its vacuum step lies 0.21 ± 0.05 V from that of the stack with no layer, for an unknown cause. So the zero of these shifts is unsure by about that much, and those from the blank were mostly more negative than the measured ones.", "threshold_shift_of_all_cells_V": {"mean": -0.245, "standard_error": 0.067, "cells": 128, "mean_from_the_stack_with_no_layer": -0.032}, "r2SCAN": {"vacuum_step_hafnia_less_silica_eV": -1.132, "slab_gap_eV": 3.113, "highest_filled_state_shares": {"Si": 0.0, "O": 0.95, "Hf": 0.04, "Nb": 0.0}, "lowest_empty_state_shares": {"Si": 0.0, "O": 0.28, "Hf": 0.04, "Nb": 0.68}, "threshold_shift_V": -0.1, "largest_force_left_eV_per_angstrom": 0.096, "dopants": {"Nb": {"effective_coordination_number": 4.88, "oxygen_bond_angstrom": 1.936, "share_of_its_oxygens_on_Si": 0.06, "share_of_its_oxygens_on_Hf": 0.89}}, "Si_O_Si_bridges": 46, "oxygens_on_one_Si": 4, "O_O_bonds": 0}, "structure_from_the_learned_potentials": {"cell_angstrom": [10.5, 10.5, 28.0], "elements": "Si Si O O Si O Si O Si Si O O O O O O Si O O Si O O Si O O O O O Si O O O O Si O O Si Si O O Si O Si Si O O Si Si O O O O O O Si O O O O O O O Si O O Si O Si Si O O Si O O O Hf Hf O Hf Hf O Hf Hf O O O O O O Hf O O O O O O O O O Hf Hf O O O Hf Hf O O O Hf O O O O Hf O Hf O O Hf Hf O Hf Hf Hf Hf O O O O O Hf O Hf O O O O O Hf O O O Hf O Nb O O O O O O O O Nb Nb O Nb", "tags": "10101111000111100010000110110000000110011110001110101001110001100001000111221222111212212211122122212112111212222121112212112121112222112121112211111111111111", "positions_angstrom": [[10.124, 4.904, 10.843], [3.743, 7.962, 6.109], [8.307, 6.501, 12.504], [6.683, 7.696, 8.004], [7.748, 4.958, 12.557], [1.2, 7.858, 9.425], [5.329, 8.567, 11.48], [2.687, 5.6, 9.136], [7.82, 4.75, 7.162], [2.595, 2.684, 7.439], [5.491, 1.182, 6.276], [4.623, 1.254, 13.525], [1.649, 5.198, 14.599], [2.342, 0.67, 12.356], [5.694, 9.44, 10.13], [7.615, 5.301, 8.681], [2.109, 6.927, 8.419], [10.08, 1.79, 8.275], [6.82, 6.848, 10.38], [6.416, 6.373, 8.889], [4.412, 10.348, 8.238], [3.906, 3.559, 7.758], [4.159, 0.345, 6.701], [5.73, 7.621, 17.216], [4.588, 7.075, 11.437], [9.396, 4.462, 6.999], [4.292, 9.457, 12.336], [4.5, 1.101, 10.771], [6.806, 7.455, 6.392], [1.114, 6.364, 7.287], [6.284, 1.548, 8.772], [2.072, 2.208, 8.875], [2.573, 7.153, 5.257], [4.028, 4.717, 8.879], [5.128, 5.672, 8.226], [0.258, 3.812, 9.854], [10.053, 7.703, 9.473], [6.64, 1.864, 7.207], [7.368, 5.939, 6.137], [0.669, 5.354, 12.028], [1.784, 4.692, 13.041], [8.725, 4.272, 11.446], [7.858, 7.612, 11.414], [9.496, 8.738, 6.464], [3.752, 9.564, 5.809], [1.523, 3.654, 6.765], [1.033, 1.618, 12.372], [0.555, 2.284, 9.473], [4.583, 4.481, 10.389], [0.493, 5.216, 5.069], [6.06, 4.974, 12.427], [6.892, 3.44, 6.929], [1.546, 3.102, 12.787], [9.544, 8.254, 8.025], [1.056, 6.641, 5.695], [9.842, 6.149, 9.858], [9.086, 8.377, 10.643], [8.701, 2.249, 19.133], [3.296, 7.754, 7.674], [2.926, 1.389, 6.548], [8.011, 1.134, 6.809], [8.678, 9.717, 15.687], [3.945, 0.554, 12.236], [10.473, 7.84, 5.512], [5.292, 7.533, 5.777], [9.605, 1.288, 6.781], [10.063, 10.273, 6.399], [5.27, 0.401, 9.499], [0.107, 3.94, 6.061], [7.954, 8.522, 5.922], [10.096, 2.412, 5.673], [4.631, 5.447, 11.723], [0.695, 2.327, 19.178], [8.182, 10.393, 18.229], [1.947, 4.038, 21.114], [8.667, 0.536, 22.496], [4.961, 0.691, 15.406], [4.666, 7.542, 20.92], [3.42, 0.539, 22.505], [6.081, 2.288, 21.395], [8.647, 5.758, 19.051], [1.987, 9.057, 16.728], [1.97, 2.351, 17.455], [9.918, 4.041, 20.909], [1.362, 2.005, 15.495], [9.917, 0.54, 20.913], [4.716, 2.292, 22.872], [3.278, 9.283, 18.386], [4.666, 0.542, 20.917], [0.834, 5.789, 21.395], [8.027, 4.007, 17.503], [6.082, 9.282, 15.244], [6.06, 0.333, 17.184], [9.915, 7.54, 20.91], [1.946, 7.541, 21.115], [7.386, 5.985, 15.879], [9.964, 2.291, 22.87], [7.524, 9.29, 22.919], [7.524, 5.784, 22.924], [7.414, 2.011, 17.554], [6.081, 9.289, 21.397], [0.856, 9.633, 15.19], [3.378, 2.354, 18.99], [2.274, 2.289, 22.931], [10.045, 7.356, 18.799], [9.986, 0.61, 18.786], [6.159, 2.473, 15.715], [2.275, 9.289, 22.93], [0.257, 9.218, 19.275], [3.419, 7.539, 22.507], [7.196, 0.538, 21.104], [4.666, 4.046, 20.92], [1.946, 0.539, 21.117], [3.597, 9.383, 15.367], [0.834, 2.288, 21.399], [5.929, 2.231, 19.056], [6.237, 4.523, 15.124], [5.659, 9.306, 19.342], [9.966, 9.285, 22.87], [8.67, 7.535, 22.496], [9.75, 4.001, 18.797], [7.523, 2.286, 22.918], [4.592, 0.578, 18.736], [4.407, 7.637, 18.862], [0.833, 9.288, 21.398], [1.836, 5.525, 16.553], [7.196, 4.039, 21.105], [0.798, 7.366, 17.141], [8.27, 7.716, 17.715], [5.014, 6.219, 14.61], [7.193, 7.537, 21.112], [3.419, 4.038, 22.506], [9.965, 5.786, 22.867], [8.669, 4.036, 22.494], [0.592, 5.731, 19.321], [3.636, 1.103, 16.843], [4.716, 5.79, 22.881], [3.215, 7.215, 16.502], [2.273, 5.789, 22.926], [4.363, 4.204, 18.708], [3.333, 5.904, 18.819], [5.888, 5.894, 19.271], [4.718, 9.291, 22.876], [6.079, 5.786, 21.403], [9.28, 1.587, 16.617], [7.208, 5.821, 17.736], [5.63, 4.678, 17.141], [6.791, 8.538, 12.218], [10.373, 1.144, 13.42], [0.421, 1.475, 10.862], [3.118, 4.023, 16.988], [1.025, 0.358, 17.426], [3.325, 5.06, 12.6], [7.832, 4.212, 13.97], [0.011, 0.793, 15.309], [7.459, 9.256, 16.856], [0.559, 4.096, 17.227], [4.792, 7.81, 15.517]]}, "structure_after_r2SCAN": {"cell_angstrom": [10.5, 10.5, 28.0], "elements": "Si Si O O Si O Si O Si Si O O O O O O Si O O Si O O Si O O O O O Si O O O O Si O O Si Si O O Si O Si Si O O Si Si O O O O O O Si O O O O O O O Si O O Si O Si Si O O Si O O O Hf Hf O Hf Hf O Hf Hf O O O O O O Hf O O O O O O O O O Hf Hf O O O Hf Hf O O O Hf O O O O Hf O Hf O O Hf Hf O Hf Hf Hf Hf O O O O O Hf O Hf O O O O O Hf O O O Hf O Nb O O O O O O O O Nb Nb O Nb", "tags": "10101111000111100010000110110000000110011110001110101001110001100001000111221222111212212211122122212112111212222121112212112121112222112121112211111111111111", "positions_angstrom": [[10.161, 4.931, 10.76], [3.743, 7.962, 6.109], [8.349, 6.493, 12.453], [6.683, 7.696, 8.004], [7.818, 4.945, 12.461], [1.215, 7.877, 9.418], [5.355, 8.582, 11.438], [2.694, 5.606, 9.144], [7.82, 4.75, 7.162], [2.595, 2.684, 7.439], [5.491, 1.182, 6.276], [4.652, 1.343, 13.365], [1.696, 5.28, 14.488], [2.336, 0.688, 12.288], [5.75, 9.461, 10.107], [7.615, 5.301, 8.681], [2.109, 6.927, 8.419], [10.08, 1.79, 8.275], [6.843, 6.857, 10.37], [6.416, 6.373, 8.889], [4.412, 10.348, 8.238], [3.906, 3.559, 7.758], [4.159, 0.345, 6.701], [5.882, 7.718, 16.956], [4.616, 7.086, 11.395], [9.396, 4.462, 6.999], [4.309, 9.48, 12.276], [4.463, 1.105, 10.69], [6.806, 7.455, 6.392], [1.114, 6.364, 7.287], [6.284, 1.548, 8.772], [2.072, 2.208, 8.875], [2.573, 7.153, 5.257], [4.028, 4.717, 8.879], [5.128, 5.672, 8.226], [0.304, 3.852, 9.77], [10.069, 7.727, 9.466], [6.64, 1.864, 7.207], [7.368, 5.939, 6.137], [0.692, 5.402, 11.944], [1.804, 4.733, 12.953], [8.761, 4.278, 11.325], [7.882, 7.624, 11.399], [9.496, 8.738, 6.464], [3.752, 9.564, 5.809], [1.523, 3.654, 6.765], [1.047, 1.66, 12.3], [0.559, 2.31, 9.446], [4.63, 4.479, 10.369], [0.493, 5.216, 5.069], [6.109, 4.969, 12.401], [6.892, 3.44, 6.929], [1.558, 3.149, 12.677], [9.544, 8.254, 8.025], [1.056, 6.641, 5.695], [9.847, 6.171, 9.79], [9.109, 8.396, 10.638], [8.816, 2.341, 18.935], [3.296, 7.754, 7.674], [2.926, 1.389, 6.548], [8.011, 1.134, 6.809], [8.794, 9.866, 15.487], [3.932, 0.574, 12.152], [10.473, 7.84, 5.512], [5.292, 7.533, 5.777], [9.605, 1.288, 6.781], [10.063, 10.273, 6.399], [5.286, 0.402, 9.476], [0.107, 3.94, 6.061], [7.954, 8.522, 5.922], [10.096, 2.412, 5.673], [4.67, 5.458, 11.694], [0.829, 2.411, 18.929], [8.302, 10.453, 18.036], [2.114, 4.13, 20.852], [8.834, 0.629, 22.234], [5.1, 0.778, 15.211], [4.832, 7.635, 20.658], [3.587, 0.631, 22.243], [6.248, 2.381, 21.133], [8.804, 5.837, 18.792], [2.122, 9.143, 16.529], [2.114, 2.442, 17.215], [10.084, 4.134, 20.647], [1.498, 2.067, 15.265], [10.083, 0.632, 20.651], [4.883, 2.385, 22.61], [3.429, 9.39, 18.189], [4.833, 0.635, 20.655], [1.0, 5.881, 21.133], [8.189, 4.081, 17.241], [6.21, 9.38, 15.033], [6.199, 0.421, 16.984], [10.082, 7.633, 20.648], [2.113, 7.633, 20.853], [7.487, 6.046, 15.612], [10.131, 2.384, 22.607], [7.691, 9.382, 22.657], [7.69, 5.877, 22.662], [7.545, 2.101, 17.364], [6.248, 9.381, 21.135], [0.976, 9.675, 15.001], [3.508, 2.432, 18.772], [2.44, 2.382, 22.669], [10.182, 7.448, 18.548], [10.117, 0.698, 18.543], [6.266, 2.532, 15.51], [2.441, 9.382, 22.668], [0.414, 9.306, 19.005], [3.585, 7.632, 22.245], [7.362, 0.631, 20.842], [4.833, 4.139, 20.658], [2.113, 0.632, 20.855], [3.72, 9.48, 15.184], [1.0, 2.381, 21.137], [6.062, 2.349, 18.82], [6.298, 4.577, 14.908], [5.823, 9.378, 19.078], [10.132, 9.378, 22.608], [8.837, 7.628, 22.234], [9.889, 4.072, 18.551], [7.69, 2.379, 22.656], [4.72, 0.646, 18.506], [4.555, 7.715, 18.602], [0.999, 9.381, 21.136], [1.974, 5.62, 16.429], [7.363, 4.132, 20.843], [0.939, 7.462, 16.908], [8.415, 7.777, 17.447], [5.064, 6.283, 14.432], [7.36, 7.629, 20.85], [3.585, 4.131, 22.244], [10.132, 5.879, 22.604], [8.836, 4.129, 22.232], [0.756, 5.829, 19.041], [3.779, 1.192, 16.634], [4.882, 5.882, 22.619], [3.386, 7.318, 16.359], [2.44, 5.882, 22.664], [4.516, 4.257, 18.478], [3.498, 5.966, 18.593], [6.063, 5.999, 19.007], [4.884, 9.384, 22.614], [6.246, 5.879, 21.141], [9.474, 1.653, 16.525], [7.366, 5.894, 17.473], [5.779, 4.741, 16.915], [6.804, 8.537, 12.204], [10.377, 1.192, 13.324], [0.395, 1.502, 10.818], [3.277, 4.1, 16.757], [1.185, 0.442, 17.201], [3.352, 5.064, 12.526], [7.935, 4.172, 13.848], [0.141, 0.837, 15.177], [7.576, 9.346, 16.644], [0.715, 4.161, 17.004], [4.905, 7.908, 15.283]]}, "run_times": ["melt and quench of 2 cells with the learned potential PET-MAD, 64 runs (158 atoms): 1,985 to 5,702 s each on 4 vCPUs (AMD EPYC, Intel Xeon).", "r²SCAN relaxation, 128 runs (158 atoms): 85 to 743 s each on 16 vCPUs (AMD EPYC, Intel Xeon).", "HSE06 single point, 4 runs (158 atoms): 402 to 542 s each on 16 vCPUs (AMD EPYC)."]}